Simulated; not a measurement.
{"formula": "C11H13N5O4S", "space_group": "P-1", "property": "band gap", "method": {"name": "HSE06, without phonons or spin–orbit coupling, but for the values that name the coupling", "program": "dft", "known_error": ""}, "notes": ["Coordinates of k are in the reciprocal axes of the conventional cell."], "structure": {"cell": {"a": 8.064, "b": 8.334, "c": 10.539, "alpha": 96.35, "beta": 105.13, "gamma": 108.11}, "sites": [["C", "2i", 0.0154, 0.2741, 0.4879], ["C", "2i", 0.0267, 0.1745, 0.8921], ["C", "2i", 0.0574, 0.9895, 0.1917], ["C", "2i", 0.0715, 0.7543, 0.0416], ["C", "2i", 0.2074, 0.4231, 0.6894], ["C", "2i", 0.2398, 0.08, 0.2121], ["C", "2i", 0.2406, 0.973, 0.5305], ["C", "2i", 0.2546, 0.8444, 0.0628], ["C", "2i", 0.253, 0.5085, 0.5037], ["C", "2i", 0.3023, 0.5967, 0.3071], ["C", "2i", 0.3433, 0.0086, 0.1501], ["H", "2i", 0.0036, 0.6297, 0.973], ["H", "2i", 0.0213, 0.9559, 0.7595], ["H", "2i", 0.1546, 0.0246, 0.4619], ["H", "2i", 0.1712, 0.6147, 0.2708], ["H", "2i", 0.3065, 0.9081, 0.4751], ["H", "2i", 0.3067, 0.2071, 0.2773], ["H", "2i", 0.2927, 0.4694, 0.2615], ["H", "2i", 0.3328, 0.7903, 0.0131], ["H", "2i", 0.3414, 0.0736, 0.6141], ["H", "2i", 0.3849, 0.5477, 0.8725], ["H", "2i", 0.4096, 0.6955, 0.2854], ["H", "2i", 0.3969, 0.9661, 0.8491], ["H", "2i", 0.4154, 0.7924, 0.7553], ["O", "2i", 0.1324, 0.8538, 0.5923], ["O", "2i", 0.3296, 0.1777, 0.8509], ["O", "2i", 0.3481, 0.3838, 0.0483], ["O", "2i", 0.3576, 0.6212, 0.4519], ["N", "2i", 0.0586, 0.2861, 0.6199], ["N", "2i", 0.1067, 0.3793, 0.4224], ["N", "2i", 0.2596, 0.4514, 0.8277], ["N", "2i", 0.3101, 0.5399, 0.6381], ["N", "2i", 0.4769, 0.9012, 0.8285], ["S", "2i", 0.2527, 0.2884, 0.9117]], "relaxed_in": "r²SCAN+rVV10", "starting_structure": "a measured one from the Crystallography Open Database"}, "values": {"band_gap_eV": 3.96, "gap_type": "indirect", "valence_top_at": "Γ", "conduction_bottom_at": "zone-boundary point k = (0.5, 0, 0)", "least_direct_gap_eV": 4.0, "least_direct_gap_at": "Γ", "band_gap_with_spin_orbit_eV": 3.96}, "ground_state": {"method": "r²SCAN+rVV10", "program": "dft", "energy_above_hull_meV_per_atom": 229, "band_gap_eV": 3.2, "magnetic_order": "none"}, "notes_on_the_results": {"notes": ["Spin–orbit coupling doesn't change the gap in r²SCAN on this structure, and so is taken not to change HSE06's."]}, "run_times": {"this_property": ["HSE06 single point with band energies (68 atoms, 12 k-points, bands at 6 k-points): 43 s on 32 vCPUs (Intel Xeon).", "r²SCAN single point, 2 runs (68 atoms): 16 s (18 k-points) and 44 s (75 k-points) on 16 vCPUs (Intel Xeon).", "r²SCAN single point with band energies, 2 runs (68 atoms, 18 k-points): 27 s (bands at 30 k-points) and 64 s (bands at 96 k-points) on 16 vCPUs (Intel Xeon).", "r²SCAN+SOC single point with band energies (68 atoms, 18 k-points, with a search for the band edges over many further k-points): 40 s on 16 vCPUs (Intel Xeon).", "Together these used 74 vCPU-minutes.", "Of these, the runs added for a study of the band edges with spin–orbit coupling (methods run: r²SCAN, r²SCAN+SOC) used 51 vCPU-minutes.", "A calculation may also rest on runs that weren't added for it."]}}